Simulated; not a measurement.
{"formula": "C10H12AgF3N2O2", "space_group": "P-1", "property": "band gap", "method": {"name": "HSE06, without phonons or spin–orbit coupling, but for the values that name the coupling", "program": "dft", "known_error": "In our tests on 80 compounds of Cu or Ag, HSE06 missed the measured gap by 0.35 eV on average, and was usually too narrow."}, "notes": ["Coordinates of k are in the reciprocal axes of the conventional cell."], "structure": {"cell": {"a": 8.987, "b": 8.628, "c": 9.433, "alpha": 114.51, "beta": 117.9, "gamma": 93.98}, "sites": [["Ag", "2i", 0.1069, 0.1195, 0.2634], ["C", "2i", 0.113, 0.6252, 0.6827], ["C", "2i", 0.1532, 0.4722, 0.5993], ["C", "2i", 0.1656, 0.278, 0.0106], ["C", "2i", 0.1911, 0.9275, 0.5077], ["C", "2i", 0.2252, 0.4765, 0.1659], ["C", "2i", 0.2334, 0.7683, 0.882], ["C", "2i", 0.3164, 0.4362, 0.7078], ["C", "2i", 0.3525, 0.9654, 0.5029], ["C", "2i", 0.4908, 0.1469, 0.278], ["C", "2i", 0.4954, 0.0694, 0.394], ["O", "2i", 0.0556, 0.1703, 0.0027], ["O", "2i", 0.2355, 0.2465, 0.9208], ["N", "2i", 0.0392, 0.3508, 0.4176], ["N", "2i", 0.3508, 0.0345, 0.3988], ["H", "2i", 0.0768, 0.933, 0.3969], ["H", "2i", 0.1568, 0.7935, 0.489], ["H", "2i", 0.2135, 1.0249, 0.6418], ["H", "2i", 0.1765, 0.763, 0.9608], ["H", "2i", 0.2437, 0.9001, 0.892], ["H", "2i", 0.3018, 0.3931, 0.7962], ["H", "2i", 0.3383, 0.3297, 0.6134], ["H", "2i", 0.3658, 0.7569, 0.9462], ["H", "2i", 0.3552, 0.1392, 0.188], ["H", "2i", 0.4349, 0.5554, 0.7997], ["H", "2i", 0.4245, 0.7119, 0.6341], ["H", "2i", 0.46, 0.9248, 0.8078], ["F", "2i", 0.0907, 0.5231, 0.18], ["F", "2i", 0.3004, 0.5974, 0.1445], ["F", "2i", 0.348, 0.4974, 0.3332]], "relaxed_in": "r²SCAN+rVV10", "starting_structure": "a measured one from the Crystallography Open Database"}, "values": {"band_gap_eV": 3.81, "gap_type": "indirect, but nearly direct", "valence_top_at": "zone-boundary point k = (0.5, 0.5, −0.5)", "conduction_bottom_at": "Γ", "least_direct_gap_eV": 3.83, "least_direct_gap_at": "Γ", "band_gap_with_spin_orbit_eV": 3.78}, "ground_state": {"method": "r²SCAN+rVV10", "program": "dft", "energy_above_hull_meV_per_atom": 264, "band_gap_eV": 2.58, "magnetic_order": "none"}, "notes_on_the_results": {"notes": ["The gap with spin–orbit coupling is HSE06's, less the 0.03 eV that the coupling takes from the gap in r²SCAN on this structure.", "The remaining notes are on the crystal's structure and ground state.", "Its volume ends 8% smaller than in the measured structure from which it began. The calculation leaves out thermal and zero-point expansion."]}, "run_times": {"this_property": ["HSE06 single point with band energies (60 atoms, 3×3×3 k-mesh, bands at 7 k-points): 44 s on 32 vCPUs (AMD EPYC).", "r²SCAN single point, 2 runs (60 atoms): 13 s (3×3×3 k-mesh) and 23 s (80 k-points) on 16 vCPUs (AMD EPYC).", "r²SCAN single point with band energies, 2 runs (60 atoms, 3×3×3 k-mesh): 16 s (bands at 29 k-points) and 35 s (bands at 120 k-points) on 16 vCPUs (AMD EPYC).", "r²SCAN+SOC single point with band energies (60 atoms, 3×3×3 k-mesh, with a search for the band edges over many further k-points): 46 s on 16 vCPUs (AMD EPYC).", "Together these used 59 vCPU-minutes.", "Of these, the runs added for a study of the band edges with spin–orbit coupling (methods run: r²SCAN, r²SCAN+SOC) used 35 vCPU-minutes.", "A calculation may also rest on runs that weren't added for it."]}}